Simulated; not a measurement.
{"formula": "CaRh2Ga2", "space_group": "P4/mbm", "property": "Bader charges", "method": {"name": "r²SCAN, with Bader's analysis of the density", "program": "our DFT code", "known_error": "In our tests on over 100 crystals, our DFT code's and VASP's mean charges of an element differed by 0.01 e in the median, and by about 0.3 e at most, in perchlorates, where our DFT code's match a calculation with all the electrons."}, "notes": ["A Bader charge is not an oxidation state: in a salt it's usually smaller, and in an alloy it also counts how the atoms share the space.", "Our own script averages the atoms' charges, and gives any maximum of the density on a bond between two like atoms of a non-metal or metalloid to those atoms.", "Electrons between the atoms, as in an electride, count as an atom's unless the density has a maximum there."], "caution": "The crystal's structure or ground state is in some doubt; see the notes after the results.", "structure": {"cell": {"a": 7.418, "c": 2.918}, "sites": [["Ca", "2a", 0, 0, 0], ["Rh", "4h", 0.1688, 0.6688, 0.5], ["Ga", "4g", 0.3738, 0.8738, 0]], "relaxed_in": "r²SCAN", "starting_structure": "a calculated one from the Open Quantum Materials Database"}, "values": {"mean_charges_e": {"Ca": 1.29, "Rh": -0.93, "Ga": 0.29}, "mean_basin_volumes_Å3": {"Ca": 12.4, "Rh": 20.4, "Ga": 13.5}}, "ground_state": {"method": "r²SCAN", "program": "our DFT code", "energy_above_hull_meV_per_atom": 88, "magnetic_order": "none"}, "notes_on_the_results": {"notes": ["The remaining notes are on the crystal's structure and ground state.", "The crystal lies 88 meV per atom above another structure of this formula, one from OQMD in space group I4/mmm."]}, "run_times": {"this_property": ["Our DFT code, r²SCAN single point with Bader charges (10 atoms, 550 k-points): 54 s on 4 vCPUs (Intel Xeon)."]}}